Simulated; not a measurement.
{"material": "amorphous SiO₂/largely crystalline HfO₂ with an oxide layer of Pa, at 3.6×10¹⁴ cations/cm²", "family": "thinner and thicker dipole layers between amorphous silica and largely crystalline hafnia", "design": {"dopant": "Pa", "codopant": null, "share": 50, "cations": 4}, "added_cations_1e14_per_cm2": {"Pa": 3.63}, "method": "Learned potentials made this structure. NEP89 quenched the two films, and PET-MAD relaxed them, and then, with every mass set to 25 u, melted the middle of the stack at 5000 K, held it at 3200 K for 4.5 ps, cooled it to 1400 K in 9 ps and then to 100 K, and relaxed it. r²SCAN at 500 eV (PAW, Γ point, dipole correction) then relaxed it for up to 12 steps, towards 0.12 eV/Å. Atoms tagged 0 stayed where the potentials put them, and those tagged 2 moved as one body. The undoped stacks' and crystalline oxides' values were calculated beforehand in the DFT code, with the same PAW files. A threshold shift is the vacuum step of a blank, which is the same stack with a layer of HfO₂, less this stack's. The blank's layer has as many cations as this one. What HSE06 adds to the blank is taken from a blank with eight. No cell was tested for whether bonds still join the silica to the hafnia.", "check_against_measurements": "At this dose the method failed its check. With La, Al and Y, mean shifts from the blank were 0.165 V off, where predicting no shift gives 0.166, though the three came out in the measured order. From the stack with no layer, which wasn't the check's zero, they were 0.05 V off. The measured values were interpolated or scaled from other doses, and the other elements and quantities are unchecked at this one. No measured shift was compared for Pa.", "limits": "There is no silicon channel, gate metal or fixed charge, and the layer was put at the interface by hand. The potentials have no explicit long-range electrostatics. PET-MAD's energies favour large dipoles more than r²SCAN's do, so it probably exaggerates differences between layers. The slab's free faces can set its gap. The melt's height is fixed by an assumed volume for each oxide, which the added thickness mostly repeats.", "note": "This is one small glass. Its step scatters from glass to glass by 0.6 to 1.2 V, depending on the layer, so only the mean of many is a prediction. A state's shares are as the DFT code divides it among the atoms, and another division would give other shares.", "zero_of_the_shifts": "The blank only adds HfO₂ to HfO₂, which should shift nothing, yet its vacuum step lies 0.21 ± 0.05 V from that of the stack with no layer, for an unknown cause. So the zero of these shifts is unsure by about that much, and those from the blank were mostly more negative than the measured ones.", "threshold_shift_of_all_cells_V": {"mean": -0.233, "standard_error": 0.067, "cells": 126, "mean_from_the_stack_with_no_layer": -0.027}, "r2SCAN": {"vacuum_step_hafnia_less_silica_eV": -1.039, "slab_gap_eV": 2.445, "highest_filled_state_shares": {"O": 0.94, "Si": 0.0, "Hf": 0.05, "Pa": 0.0}, "lowest_empty_state_shares": {"O": 0.09, "Si": 0.0, "Hf": 0.0, "Pa": 0.91}, "threshold_shift_V": -0.574, "largest_force_left_eV_per_angstrom": 0.106, "dopants": {"Pa": {"effective_coordination_number": 4.82, "oxygen_bond_angstrom": 2.153, "share_of_its_oxygens_on_Si": 0.41, "share_of_its_oxygens_on_Hf": 0.68}}, "Si_O_Si_bridges": 43, "oxygens_on_one_Si": 10, "O_O_bonds": 0}, "structure_from_the_learned_potentials": {"cell_angstrom": [10.5, 10.5, 28.0], "elements": "O O O O O O Si O O O O Si O Si O O O O O O Si Si O O O Si O O Si Si O O Si O O O Si Si O O O Si O Si O Si O O O O O Si Si Si O O Si Si O Si O Si O Si O O O Si O O O Si O Hf Hf O O Hf O Hf Hf O O Hf O O Hf O O O O O Hf Hf Hf O O O O O O Hf O Hf O O O Hf O Hf O Hf Hf Hf O O Hf O O O O O O Hf O O O O O O O O Hf O O O Hf Hf O O Hf Hf O O O O Pa O O O Pa O O O O Pa O Pa", "tags": "01110010100100101010101110010100001011001011010001100111001001001101110112221122112222222111111122212222122211122111112121111222112112212122211111111111111111", "positions_angstrom": [[5.513, 0.102, 5.525], [9.732, 0.452, 9.629], [10.462, 7.636, 11.434], [6.085, 6.911, 10.414], [1.048, 9.253, 6.288], [4.401, 6.578, 8.413], [4.342, 3.297, 9.602], [0.268, 1.223, 5.484], [6.677, 0.831, 13.306], [9.171, 1.807, 7.47], [7.974, 6.078, 5.355], [5.978, 4.233, 13.524], [6.774, 4.021, 6.334], [9.333, 6.546, 8.097], [8.392, 1.541, 11.492], [2.059, 8.61, 8.602], [8.549, 9.27, 11.039], [5.366, 3.629, 8.415], [9.055, 6.768, 9.67], [2.837, 3.448, 8.975], [5.186, 7.646, 9.314], [8.251, 4.642, 6.134], [4.331, 4.491, 10.746], [7.912, 7.036, 12.106], [0.824, 6.002, 12.991], [6.03, 10.327, 8.539], [4.247, 4.987, 6.371], [6.221, 0.035, 10.12], [10.263, 1.562, 8.622], [2.596, 8.727, 10.172], [8.074, 7.434, 7.542], [4.642, 2.486, 6.116], [9.298, 1.867, 5.85], [9.106, 3.44, 5.412], [8.914, 1.644, 14.146], [2.879, 0.58, 6.024], [7.826, 1.944, 12.94], [1.064, 6.463, 11.453], [4.71, 0.629, 7.998], [7.489, 8.835, 5.429], [2.261, 3.017, 11.48], [4.408, 0.924, 6.408], [2.337, 7.335, 10.995], [3.635, 3.79, 12.032], [7.22, 0.104, 7.485], [1.458, 4.747, 13.769], [5.75, 8.758, 8.302], [9.016, 5.047, 7.523], [2.831, 7.26, 6.468], [7.497, 4.25, 17.195], [2.572, 10.09, 11.033], [1.318, 0.357, 6.404], [1.547, 7.996, 7.194], [1.595, 3.624, 10.056], [2.988, 4.86, 13.087], [1.088, 5.138, 10.462], [7.268, 7.373, 6.109], [4.265, 6.544, 6.791], [5.516, 8.44, 12.55], [5.257, 3.793, 6.803], [1.049, 0.831, 7.941], [6.284, 7.114, 12.034], [5.643, 7.14, 6.149], [7.098, 10.354, 5.873], [4.526, 1.975, 10.534], [4.222, 8.638, 10.146], [0.276, 7.023, 7.477], [9.294, 0.215, 11.142], [5.779, 5.777, 12.911], [0.301, 2.852, 9.474], [8.124, 0.929, 5.212], [8.924, 7.69, 11.026], [8.704, 9.414, 15.13], [0.388, 1.811, 22.358], [0.389, 7.066, 22.356], [5.641, 2.964, 22.779], [0.679, 7.428, 17.313], [5.569, 3.377, 17.101], [9.143, 8.216, 22.781], [9.14, 9.651, 21.252], [0.257, 0.594, 18.675], [9.091, 9.844, 19.031], [2.134, 8.213, 22.782], [7.388, 7.067, 22.361], [7.388, 0.562, 20.771], [3.888, 0.562, 20.769], [2.139, 4.4, 21.259], [5.639, 8.215, 22.788], [9.139, 5.773, 22.73], [5.589, 4.651, 19.003], [3.849, 10.04, 16.701], [1.858, 9.872, 18.905], [2.053, 3.744, 16.883], [5.239, 8.808, 17.606], [7.372, 0.679, 18.676], [7.764, 6.924, 16.767], [7.392, 3.288, 20.965], [3.889, 5.813, 20.774], [0.392, 5.804, 20.776], [5.346, 7.65, 15.835], [0.39, 3.279, 20.967], [3.888, 7.064, 22.36], [5.636, 0.524, 22.726], [2.138, 9.649, 21.251], [2.68, 7.786, 15.293], [0.389, 8.528, 20.958], [2.142, 5.771, 22.731], [5.64, 4.404, 21.255], [3.4, 7.766, 17.976], [2.011, 8.992, 16.954], [5.797, 7.132, 18.644], [5.638, 9.652, 21.257], [9.143, 4.402, 21.258], [7.49, 0.501, 15.301], [5.712, 1.706, 15.698], [9.138, 4.629, 19.161], [3.765, 1.138, 15.52], [5.792, 9.863, 19.188], [2.137, 2.961, 22.787], [6.147, 2.128, 18.452], [3.889, 3.287, 20.97], [9.074, 7.13, 18.861], [1.912, 5.083, 15.285], [4.035, 6.016, 18.731], [0.157, 9.968, 16.965], [9.138, 0.521, 22.725], [3.89, 8.535, 20.972], [0.388, 0.554, 20.773], [5.607, 4.509, 15.073], [8.348, 1.52, 16.776], [7.388, 5.814, 20.777], [2.15, 4.921, 18.89], [7.424, 5.862, 18.53], [9.139, 2.963, 22.784], [5.637, 5.773, 22.729], [9.11, 1.919, 19.141], [7.389, 1.818, 22.354], [0.244, 5.964, 18.643], [7.388, 8.535, 20.97], [2.138, 0.519, 22.723], [3.888, 1.814, 22.355], [9.225, 3.194, 17.63], [0.55, 3.437, 13.528], [6.961, 9.843, 16.986], [0.116, 4.653, 17.121], [7.358, 3.504, 13.089], [9.056, 8.457, 16.985], [0.732, 2.249, 17.539], [4.83, 3.204, 12.953], [1.762, 10.451, 15.073], [4.053, 6.406, 15.02], [10.488, 0.247, 12.254], [2.24, 2.483, 15.119], [3.666, 2.506, 17.14], [3.946, 5.067, 16.931], [0.85, 1.308, 13.88], [3.783, 0.667, 13.452], [4.761, 0.075, 11.722]]}, "structure_after_r2SCAN": {"cell_angstrom": [10.5, 10.5, 28.0], "elements": "O O O O O O Si O O O O Si O Si O O O O O O Si Si O O O Si O O Si Si O O Si O O O Si Si O O O Si O Si O Si O O O O O Si Si Si O O Si Si O Si O Si O Si O O O Si O O O Si O Hf Hf O O Hf O Hf Hf O O Hf O O Hf O O O O O Hf Hf Hf O O O O O O Hf O Hf O O O Hf O Hf O Hf Hf Hf O O Hf O O O O O O Hf O O O O O O O O Hf O O O Hf Hf O O Hf Hf O O O O Pa O O O Pa O O O O Pa O Pa", "tags": "01110010100100101010101110010100001011001011010001100111001001001101110112221122112222222111111122212222122211122111112121111222112112212122211111111111111111", "positions_angstrom": [[5.513, 0.102, 5.525], [9.718, 0.427, 9.593], [10.451, 7.673, 11.386], [6.097, 6.895, 10.404], [1.048, 9.253, 6.288], [4.401, 6.578, 8.413], [4.34, 3.299, 9.6], [0.268, 1.223, 5.484], [6.589, 0.818, 13.183], [9.171, 1.807, 7.47], [7.974, 6.078, 5.355], [5.924, 4.212, 13.489], [6.774, 4.021, 6.334], [9.333, 6.546, 8.097], [8.36, 1.526, 11.433], [2.059, 8.61, 8.602], [8.478, 9.235, 10.973], [5.366, 3.629, 8.415], [9.038, 6.725, 9.671], [2.837, 3.448, 8.975], [5.193, 7.641, 9.313], [8.251, 4.642, 6.134], [4.29, 4.506, 10.738], [7.913, 7.009, 12.117], [0.698, 5.936, 12.903], [6.03, 10.327, 8.539], [4.247, 4.987, 6.371], [6.197, 0.045, 10.122], [10.263, 1.562, 8.622], [2.589, 8.708, 10.163], [8.074, 7.434, 7.542], [4.642, 2.486, 6.116], [9.298, 1.867, 5.85], [9.106, 3.44, 5.412], [8.833, 1.549, 14.072], [2.879, 0.58, 6.024], [7.764, 1.916, 12.873], [1.02, 6.464, 11.401], [4.71, 0.629, 7.998], [7.489, 8.835, 5.429], [2.209, 3.012, 11.448], [4.408, 0.924, 6.408], [2.325, 7.328, 11.016], [3.578, 3.778, 11.998], [7.22, 0.104, 7.485], [1.317, 4.677, 13.684], [5.75, 8.758, 8.302], [9.016, 5.047, 7.523], [2.831, 7.26, 6.468], [7.346, 4.089, 17.094], [2.565, 10.085, 10.99], [1.318, 0.357, 6.404], [1.547, 7.996, 7.194], [1.578, 3.632, 10.021], [2.88, 4.827, 13.05], [1.081, 5.157, 10.39], [7.268, 7.373, 6.109], [4.265, 6.544, 6.791], [5.551, 8.459, 12.497], [5.257, 3.793, 6.803], [1.049, 0.831, 7.941], [6.281, 7.1, 12.031], [5.643, 7.14, 6.149], [7.098, 10.354, 5.873], [4.513, 1.985, 10.531], [4.218, 8.616, 10.155], [0.276, 7.023, 7.477], [9.226, 0.175, 11.08], [5.735, 5.767, 12.9], [0.279, 2.853, 9.466], [8.124, 0.929, 5.212], [8.899, 7.664, 11.01], [8.528, 9.27, 15.008], [0.207, 1.608, 22.226], [0.208, 6.863, 22.225], [5.46, 2.761, 22.648], [0.49, 7.271, 17.203], [5.42, 3.233, 16.998], [8.961, 8.012, 22.649], [8.958, 9.448, 21.121], [0.085, 0.4, 18.54], [8.916, 9.644, 18.857], [1.953, 8.01, 22.651], [7.207, 6.864, 22.23], [7.207, 0.358, 20.64], [3.707, 0.358, 20.638], [1.958, 4.197, 21.128], [5.458, 8.012, 22.657], [8.958, 5.57, 22.598], [5.406, 4.467, 18.868], [3.699, 9.87, 16.631], [1.691, 9.675, 18.778], [1.889, 3.59, 16.795], [5.11, 8.614, 17.469], [7.193, 0.5, 18.56], [7.514, 6.823, 16.698], [7.211, 3.085, 20.833], [3.708, 5.61, 20.643], [0.211, 5.601, 20.645], [5.175, 7.549, 15.645], [0.209, 3.075, 20.836], [3.707, 6.861, 22.229], [5.455, 0.32, 22.595], [1.957, 9.446, 21.12], [2.483, 7.68, 15.112], [0.208, 8.325, 20.826], [1.96, 5.568, 22.599], [5.459, 4.201, 21.124], [3.248, 7.532, 17.736], [1.846, 8.83, 16.81], [5.597, 6.954, 18.565], [5.457, 9.449, 21.125], [8.961, 4.199, 21.127], [7.352, 0.356, 15.185], [5.561, 1.547, 15.606], [8.977, 4.45, 19.038], [3.623, 0.989, 15.479], [5.621, 9.68, 19.05], [1.956, 2.757, 22.656], [6.004, 1.964, 18.33], [3.708, 3.084, 20.839], [8.907, 6.942, 18.723], [1.757, 4.98, 15.212], [3.866, 5.833, 18.623], [-0.0, 9.795, 16.821], [8.957, 0.318, 22.593], [3.709, 8.332, 20.84], [0.207, 0.351, 20.641], [5.529, 4.424, 15.035], [8.211, 1.349, 16.65], [7.207, 5.611, 20.645], [1.969, 4.74, 18.753], [7.254, 5.704, 18.412], [8.958, 2.76, 22.653], [5.456, 5.57, 22.598], [8.95, 1.727, 19.019], [7.208, 1.614, 22.222], [0.066, 5.785, 18.518], [7.207, 8.332, 20.838], [1.956, 0.316, 22.592], [3.707, 1.61, 22.224], [9.063, 3.016, 17.525], [0.413, 3.365, 13.445], [6.809, 9.683, 16.856], [-0.054, 4.474, 16.989], [7.303, 3.474, 13.051], [8.881, 8.299, 16.87], [0.589, 2.076, 17.434], [4.765, 3.191, 12.916], [1.645, 10.382, 15.008], [3.846, 6.271, 14.999], [10.42, 0.171, 12.193], [2.123, 2.375, 14.998], [3.504, 2.346, 17.062], [3.786, 4.881, 16.812], [0.709, 1.235, 13.83], [3.747, 0.574, 13.416], [4.72, 0.048, 11.698]]}, "run_times": ["melt and quench of 2 cells with the learned potential PET-MAD, 64 runs (158 atoms): 2,570 to 5,644 s each on 4 vCPUs (AMD EPYC, Intel Xeon).", "r²SCAN relaxation, 128 runs (158 atoms): 248 to 4,506 s each on 16 vCPUs (AMD EPYC, Intel Xeon).", "HSE06 single point, 4 runs (158 atoms): 393 to 903 s each on 16 vCPUs (AMD EPYC, Intel Xeon)."]}